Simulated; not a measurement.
{"material": "W on GaP(110)", "family": "semiconductors under one contact", "design": {"semiconductor": "GaP", "face": "(110)", "contact": "W"}, "name": "W on GaP(110)", "semiconductor": "GaP", "semiconductor_face": "(110)", "contact": "W", "contact_structure": "bcc", "contact_space_group": "Im-3m", "spin": "none, so any magnetic order is left out", "terminating_element": null, "segregated_element": null, "method": "Periodic cells of alternating semiconductor and contact, each with two interfaces and its own orientation of the contact, which takes the strain. The learned potential PET-MAD chose each cell's endings and arrangement. Our DFT code then relaxed all but the semiconductor's middle in r²SCAN (PAW, 480 eV). A barrier joins r²SCAN's Fermi level to the bulk's HSE06 band edges through the electrostatic potential in that middle, with spin–orbit coupling in the valence edge. It and the interface energy are means of the cell's two interfaces. The interface energy is against the bulk semiconductor and the strained contact, whose strain energy is the learned potential's, at the chemical potentials given, which are in the middle of any range that is left free, and against the pure element for any added atoms. That with no reservoir has each cell at the potentials that favour it least, of those that the two crystals allow. A relaxation has settled once its forces are under 0.12 eV/Å and the next step promises under 0.03 eV, or once they are under 0.35 eV/Å and two steps have gained under 0.03 eV.", "check_against_measurements": {"summary": "The calculated electron barriers were compared with 84 published values, for cleanly laid metals and a few silicides on 16 semiconductors, and their difference between two semiconductors under one contact was 0.42 eV off (root mean square), or 0.38 eV without two partly finished cases. Diamond, SiC, GaN and ZnO were then set aside, as their barriers had been 0.6 to 1.2 eV off in separate checks of changing the contact, and on the other eleven it was 0.30 eV off, against 0.58 eV for predicting none, with barriers that were 0.16 eV too low on average, and nearly 0.4 eV on ZnS, ZnTe and CdTe. The difference between two contacts on one III–V crystal was worse than predicting none, and so was that between two nitrides or other such compounds on Si or Ge. On Ge, counting a later comparison, six of the seven contacts that were calculated under 0.35 eV measure 0.49 to 0.60. The ordered alloys, InAs, GaSb, AlSb, AlP, BP, BAs, BeTe, CdSe, the polar faces of CdS, compound contacts on any of these but Si and Ge, hole barriers, interface energies and the effect of changing the face are unchecked.", "properties": {"electron barrier": {"bar": "missed, with an error in a change of 0.42 eV, against a bar of 0.40 and 1.50 for predicting no change, once two partly finished cases are counted", "least_change_taken_as_resolved": "0.45 eV"}}, "failed": {"a barrier's change between two contacts on one III–V crystal": "an error in a change of 0.22 eV, against a bar of 0.40 and 0.17 for predicting no change", "a barrier's change between two nitrides or other such compounds on Si or Ge": "an error in a change of 0.36 eV, against a bar of 0.40 and 0.26 for predicting no change"}}, "notes": ["every interface is clean and at 0 K; the search lets the outer 3 to 4 Å of each crystal mix, which for a reactive metal can take up most or all of the contact, as that may be only 11 Å thick", "the search is short and can miss the lowest arrangement, and the barriers have no image lowering or band bending", "the k-mesh is shifted to leave out the zone's centre, so states at a band's very edge aren't sampled; a negative barrier means that the Fermi level lies in the band, and its size is rough", "VASP supplied the band edges' small steps from the k-mesh to the true extrema, and the spin–orbit shift"], "caution": "Some of these results are doubtful; see the notes after them.", "electron_barrier_eV": 1.1, "hole_barrier_eV": 1.14, "hse06_band_gap_eV": 2.23, "interface_energy_J_per_m2": 1.73, "interface_energy_with_no_reservoir_J_per_m2": 1.89, "values_are": "means over the cells", "cells_without_a_result": 0, "barrier_standard_error_eV": 0.22, "barrier_standard_error_is": "from these cells' scatter", "chemical_potentials_against_the_elements_eV": {"Ga": -0.53, "P": -0.53, "W": 0.0}, "cells": [{"contact_face": "(110)", "contact_strains_percent": [-0.7, -0.7], "area_angstrom2": 42.0, "formula": "Ga30P30W36", "electron_barrier_eV": 0.88, "hole_barrier_eV": 1.36, "interface_energy_J_per_m2": 1.8, "k_mesh": [6, 4, 1], "largest_force_eV_per_angstrom": 0.107, "relaxation_settled": true, "thickest_mixed_layer_angstrom": 0.0, "contact_atoms": 36, "contact_atoms_over_3.6_angstrom_from_the_semiconductors": 24, "structure_from_the_learned_potential": {"lattice_angstrom": [[0.0, 5.45, 0.0], [-7.707, 0.0, 0.0], [1.254, -0.925, 42.592]], "species": ["W", "W", "W", "W", "W", "W", "W", "W", "W", "W", "W", "W", "P", "P", "Ga", "Ga", "Ga", "Ga", "P", "P", "P", "P", "Ga", "Ga", "Ga", "Ga", "P", "P", "Ga", "P", "Ga", "P", "Ga", "P", "Ga", "P", "Ga", "P", "Ga", "P", "Ga", "P", "Ga", "P", "Ga", "P", "Ga", "P", "Ga", "P", "Ga", "P", "Ga", "P", "Ga", "P", "P", "P", "Ga", "Ga", "Ga", "Ga", "P", "P", "P", "P", "Ga", "Ga", "Ga", "Ga", "P", "P", "W", "W", "W", "W", "W", "W", "W", "W", "W", "W", "W", "W", "W", "W", "W", "W", "W", "W", "W", "W", "W", "W", "W", "W"], "cartesian_positions_angstrom": [[-0.346, 4.401, -17.938], [-5.474, 2.538, -17.932], [-2.9, 0.746, -17.914], [-0.337, 1.657, -17.913], [-5.469, 5.295, -17.91], [-2.909, 3.464, -17.906], [-4.229, 4.313, -15.747], [-6.758, 3.465, -15.727], [-1.598, 2.635, -15.697], [-6.755, 0.724, -15.655], [-1.637, 5.32, -15.61], [-4.144, 1.605, -15.542], [-5.821, 2.197, -13.883], [-2.253, 1.61, -13.652], [-0.046, 4.728, -13.646], [-3.462, 5.114, -13.492], [-5.761, 2.757, -11.586], [-1.928, 2.669, -11.515], [-0.017, 4.034, -11.469], [-3.817, 4.093, -11.472], [-5.76, 1.355, -9.689], [-1.924, 1.346, -9.602], [0.005, 5.47, -9.6], [-3.839, 5.455, -9.562], [-5.779, 2.717, -7.726], [-1.914, 2.739, -7.688], [-7.693, 4.089, -7.703], [-3.854, 4.073, -7.681], [-3.854, 0.006, -5.762], [-5.779, 1.365, -5.797], [0.008, 0.003, -5.766], [-1.922, 1.359, -5.785], [-1.927, 2.725, -3.854], [-3.854, 4.088, -3.854], [-5.781, 2.725, -3.854], [0.0, 4.088, -3.854], [0.0, 0.0, -1.927], [-1.927, 1.362, -1.927], [-3.854, 0.0, -1.927], [-5.781, 1.362, -1.927], [-5.781, 2.725, 0.0], [0.0, 4.088, 0.0], [-1.927, 2.725, 0.0], [-3.854, 4.088, 0.0], [-3.854, 0.0, 1.927], [-5.781, 1.362, 1.927], [0.0, 0.0, 1.927], [-1.927, 1.362, 1.927], [-1.927, 2.725, 3.854], [-3.854, 4.088, 3.854], [-5.781, 2.725, 3.854], [0.0, 4.088, 3.854], [0.001, -0.001, 5.768], [-1.929, 1.355, 5.783], [-3.861, 0.002, 5.765], [-5.785, 1.361, 5.796], [-3.867, 4.066, 7.682], [-7.705, 4.082, 7.702], [-1.927, 2.732, 7.689], [-5.791, 2.709, 7.727], [-3.857, 5.446, 9.564], [-0.014, 5.46, 9.6], [-1.942, 1.336, 9.6], [-5.779, 1.345, 9.688], [-3.84, 4.077, 11.472], [-0.041, 4.02, 11.468], [-1.949, 2.654, 11.516], [-5.785, 2.742, 11.589], [-3.482, 5.099, 13.494], [-0.067, 4.719, 13.645], [-2.277, 1.595, 13.655], [-5.846, 2.184, 13.887], [-4.169, 1.592, 15.54], [-1.662, 5.306, 15.614], [-6.781, 0.711, 15.661], [-1.621, 2.623, 15.701], [-6.782, 3.452, 15.729], [-4.255, 4.3, 15.751], [-2.934, 3.45, 17.909], [-5.494, 5.281, 17.912], [-0.363, 1.643, 17.915], [-2.924, 0.731, 17.916], [-5.5, 2.524, 17.934], [-0.37, 4.387, 17.942], [-1.652, 5.275, 20.162], [-1.649, 2.55, 20.173], [-4.215, 1.636, 20.164], [-6.786, 0.732, 20.175], [-4.219, 4.362, 20.173], [-6.787, 3.459, 20.168], [-2.933, 0.728, 22.43], [-2.936, 3.453, 22.422], [-5.504, 2.547, 22.427], [-0.366, 1.641, 22.422], [-5.502, 5.272, 22.422], [-0.369, 4.367, 22.435]]}, "structure_relaxed_in_r2scan": {"lattice_angstrom": [[0.0, 5.45, 0.0], [-7.707, 0.0, 0.0], [1.26, -0.926, 42.603]], "species": ["W", "W", "W", "W", "W", "W", "W", "W", "W", "W", "W", "W", "P", "P", "Ga", "Ga", "Ga", "Ga", "P", "P", "P", "P", "Ga", "Ga", "Ga", "Ga", "P", "P", "Ga", "P", "Ga", "P", "Ga", "P", "Ga", "P", "Ga", "P", "Ga", "P", "Ga", "P", "Ga", "P", "Ga", "P", "Ga", "P", "Ga", "P", "Ga", "P", "Ga", "P", "Ga", "P", "P", "P", "Ga", "Ga", "Ga", "Ga", "P", "P", "P", "P", "Ga", "Ga", "Ga", "Ga", "P", "P", "W", "W", "W", "W", "W", "W", "W", "W", "W", "W", "W", "W", "W", "W", "W", "W", "W", "W", "W", "W", "W", "W", "W", "W"], "cartesian_positions_angstrom": [[-0.347, 4.407, -17.946], [-5.475, 2.549, -17.945], [-2.899, 0.748, -17.916], [-0.331, 1.675, -17.932], [-5.47, 5.292, -17.927], [-2.907, 3.467, -17.914], [-4.228, 4.317, -15.744], [-6.752, 3.463, -15.735], [-1.594, 2.658, -15.688], [-6.757, 0.731, -15.685], [-1.636, 5.356, -15.659], [-4.155, 1.615, -15.585], [-5.845, 2.194, -13.897], [-2.242, 1.609, -13.658], [-0.012, 4.728, -13.692], [-3.454, 5.12, -13.514], [-5.77, 2.754, -11.599], [-1.935, 2.668, -11.526], [-0.028, 4.046, -11.497], [-3.824, 4.09, -11.476], [-5.766, 1.355, -9.68], [-1.927, 1.342, -9.596], [0.003, 5.463, -9.625], [-3.844, 5.452, -9.58], [-5.781, 2.712, -7.732], [-1.918, 2.734, -7.697], [-7.696, 4.088, -7.707], [-3.858, 4.073, -7.681], [-3.855, 0.002, -5.774], [-5.78, 1.362, -5.788], [0.006, -0.003, -5.78], [-1.922, 1.358, -5.777], [-1.927, 2.725, -3.854], [-3.854, 4.088, -3.854], [-5.781, 2.725, -3.854], [0.0, 4.088, -3.854], [0.0, 0.0, -1.927], [-1.927, 1.362, -1.927], [-3.854, 0.0, -1.927], [-5.781, 1.362, -1.927], [-5.781, 2.725, 0.0], [0.0, 4.088, 0.0], [-1.927, 2.725, 0.0], [-3.854, 4.088, 0.0], [-3.854, 0.0, 1.927], [-5.781, 1.362, 1.927], [0.0, 0.0, 1.927], [-1.927, 1.362, 1.927], [-1.927, 2.725, 3.854], [-3.854, 4.088, 3.854], [-5.781, 2.725, 3.854], [0.0, 4.088, 3.854], [-0.0, -0.004, 5.781], [-1.928, 1.356, 5.776], [-3.861, -0.0, 5.774], [-5.786, 1.36, 5.787], [-3.869, 4.068, 7.68], [-7.707, 4.082, 7.705], [-1.929, 2.729, 7.696], [-5.792, 2.707, 7.732], [-3.859, 5.444, 9.58], [-0.013, 5.455, 9.624], [-1.942, 1.334, 9.593], [-5.782, 1.347, 9.679], [-3.842, 4.08, 11.474], [-0.048, 4.036, 11.495], [-1.954, 2.657, 11.525], [-5.788, 2.747, 11.597], [-3.484, 5.111, 13.512], [-0.028, 4.723, 13.686], [-2.262, 1.593, 13.654], [-5.864, 2.194, 13.898], [-4.184, 1.598, 15.586], [-1.661, 5.339, 15.658], [-6.783, 0.719, 15.679], [-1.622, 2.641, 15.686], [-6.782, 3.451, 15.735], [-4.258, 4.305, 15.74], [-2.931, 3.448, 17.911], [-5.496, 5.278, 17.926], [-0.357, 1.658, 17.929], [-2.925, 0.73, 17.913], [-5.501, 2.532, 17.942], [-0.372, 4.391, 17.943], [-1.653, 5.277, 20.165], [-1.646, 2.557, 20.167], [-4.213, 1.642, 20.174], [-6.788, 0.733, 20.182], [-4.218, 4.365, 20.176], [-6.783, 3.462, 20.175], [-2.929, 0.736, 22.426], [-2.93, 3.461, 22.427], [-5.495, 2.554, 22.424], [-0.362, 1.647, 22.427], [-5.501, 5.273, 22.421], [-0.368, 4.366, 22.435]]}}, {"contact_face": "(100)", "contact_strains_percent": [5.3, -0.7], "area_angstrom2": 63.0, "formula": "Ga35P40W54", "electron_barrier_eV": 1.32, "hole_barrier_eV": 0.92, "interface_energy_J_per_m2": 1.65, "k_mesh": [4, 4, 1], "largest_force_eV_per_angstrom": 0.114, "relaxation_settled": true, "thickest_mixed_layer_angstrom": 0.0, "contact_atoms": 54, "contact_atoms_over_3.6_angstrom_from_the_semiconductors": 34, "structure_from_the_learned_potential": {"lattice_angstrom": [[3.854, 5.45, 0.0], [-7.707, 5.45, 0.0], [2.873, 2.032, 37.795]], "species": ["W", "W", "W", "W", "W", "W", "W", "W", "W", "W", "W", "W", "W", "W", "W", "W", "W", "W", "P", "P", "P", "P", "Ga", "P", "P", "Ga", "Ga", "Ga", "Ga", "Ga", "P", "P", "P", "Ga", "P", "Ga", "P", "Ga", "P", "Ga", "P", "Ga", "P", "Ga", "P", "Ga", "P", "Ga", "P", "Ga", "P", "Ga", "P", "Ga", "P", "Ga", "P", "Ga", "P", "Ga", "P", "Ga", "P", "Ga", "P", "Ga", "P", "Ga", "P", "Ga", "P", "Ga", "P", "Ga", "P", "P", "P", "P", "Ga", "Ga", "Ga", "Ga", "P", "Ga", "P", "Ga", "P", "P", "P", "Ga", "Ga", "P", "P", "W", "W", "W", "W", "W", "W", "W", "W", "W", "W", "W", "W", "W", "W", "W", "W", "W", "W", "W", "W", "W", "W", "W", "W", "W", "W", "W", "W", "W", "W", "W", "W", "W", "W", "W", "W"], "cartesian_positions_angstrom": [[-6.104, 6.312, -15.222], [-1.604, 7.224, -15.223], [-3.535, 4.49, -15.216], [-4.176, 9.042, -15.211], [-0.964, 2.679, -15.206], [0.967, 5.407, -15.206], [-1.931, 9.498, -13.732], [-1.264, 4.947, -13.704], [1.294, 3.152, -13.693], [0.617, 7.647, -13.59], [3.223, 5.857, -13.584], [-3.852, 6.77, -13.576], [-3.569, 4.481, -12.154], [-6.068, 6.359, -12.087], [-4.153, 9.123, -12.096], [-0.958, 2.637, -12.088], [-1.652, 7.2, -12.075], [0.95, 5.429, -12.058], [-1.894, 9.451, -11.186], [-1.399, 4.844, -11.184], [1.353, 3.144, -11.115], [2.087, 6.873, -9.99], [-3.922, 10.68, -9.736], [-5.805, 6.621, -9.516], [-1.925, 7.009, -9.506], [-3.734, 5.464, -9.587], [0.004, 5.725, -9.375], [-1.919, 2.701, -7.824], [-5.788, 8.147, -7.692], [-1.927, 8.319, -7.619], [0.022, 4.077, -7.714], [-3.91, 9.538, -7.67], [-3.796, 4.097, -7.67], [-3.815, 5.462, -5.763], [-1.909, 6.836, -5.777], [-7.733, 5.461, -5.768], [-5.782, 6.783, -5.771], [0.001, 5.446, -5.774], [-1.93, 1.378, -5.832], [-1.927, 8.175, -3.854], [-3.854, 4.088, -3.854], [-5.781, 8.175, -3.854], [-3.854, 9.538, -3.854], [-1.927, 2.725, -3.854], [0.0, 4.088, -3.854], [-3.854, 5.45, -1.927], [-1.927, 6.812, -1.927], [-7.708, 5.45, -1.927], [-5.781, 6.812, -1.927], [0.0, 5.45, -1.927], [-1.927, 1.362, -1.927], [-1.927, 8.175, 0.0], [-3.854, 4.088, 0.0], [-5.781, 8.175, 0.0], [-3.854, 9.538, 0.0], [-1.927, 2.725, 0.0], [0.0, 4.088, 0.0], [-3.854, 5.45, 1.927], [-1.927, 6.812, 1.927], [-7.708, 5.45, 1.927], [-5.781, 6.812, 1.927], [0.0, 5.45, 1.927], [-1.927, 1.362, 1.927], [-1.927, 8.175, 3.854], [-3.854, 4.088, 3.854], [-5.781, 8.175, 3.854], [-3.854, 9.538, 3.854], [-1.927, 2.725, 3.854], [0.0, 4.088, 3.854], [-3.854, 5.461, 5.748], [-1.932, 6.813, 5.772], [-7.69, 5.458, 5.799], [-5.767, 6.832, 5.782], [-0.028, 5.428, 5.792], [-1.946, 1.323, 5.78], [-3.851, 4.089, 7.65], [-0.056, 4.0, 7.689], [-3.813, 9.588, 7.773], [-5.751, 8.249, 7.672], [-1.922, 8.198, 7.673], [-1.985, 2.655, 7.718], [-3.916, 5.507, 9.514], [-1.887, 6.747, 9.553], [-0.058, 5.224, 9.681], [-5.735, 6.976, 9.61], [-3.778, 11.017, 9.69], [1.836, 6.65, 9.62], [-4.118, 4.211, 11.437], [-1.602, 7.848, 11.452], [-5.367, 7.784, 11.85], [1.552, 7.077, 11.906], [-0.338, 4.325, 12.036], [-3.55, 10.597, 12.107], [1.91, 4.679, 13.208], [0.002, 2.002, 13.239], [-3.195, 8.374, 13.246], [-5.171, 5.492, 13.272], [-2.54, 3.852, 13.276], [-0.669, 6.509, 13.303], [-5.473, 7.875, 14.756], [1.601, 6.987, 14.762], [-2.902, 6.07, 14.778], [-0.979, 8.793, 14.813], [-3.55, 10.608, 14.819], [-0.318, 4.255, 14.829], [1.914, 4.704, 16.338], [-0.011, 1.983, 16.343], [-3.232, 8.332, 16.351], [-2.582, 3.799, 16.355], [-5.152, 5.616, 16.355], [-0.655, 6.524, 16.361], [-5.477, 7.886, 17.896], [-2.907, 6.07, 17.903], [-0.332, 4.252, 17.91], [-3.552, 10.613, 17.904], [-0.978, 8.793, 17.913], [1.596, 6.976, 17.892], [-0.015, 1.983, 19.468], [-5.157, 5.618, 19.468], [-2.584, 3.798, 19.467], [1.911, 4.707, 19.467], [-3.229, 8.344, 19.466], [-0.656, 6.524, 19.469], [1.588, 6.978, 21.021], [-3.548, 10.615, 21.025], [-0.98, 8.799, 21.046], [-0.335, 4.254, 21.044], [-5.477, 7.893, 21.044], [-2.908, 6.073, 21.014]]}, "structure_relaxed_in_r2scan": {"lattice_angstrom": [[3.854, 5.45, 0.0], [-7.707, 5.45, 0.0], [2.919, 1.972, 37.812]], "species": ["W", "W", "W", "W", "W", "W", "W", "W", "W", "W", "W", "W", "W", "W", "W", "W", "W", "W", "P", "P", "P", "P", "Ga", "P", "P", "Ga", "Ga", "Ga", "Ga", "Ga", "P", "P", "P", "Ga", "P", "Ga", "P", "Ga", "P", "Ga", "P", "Ga", "P", "Ga", "P", "Ga", "P", "Ga", "P", "Ga", "P", "Ga", "P", "Ga", "P", "Ga", "P", "Ga", "P", "Ga", "P", "Ga", "P", "Ga", "P", "Ga", "P", "Ga", "P", "Ga", "P", "Ga", "P", "Ga", "P", "P", "P", "P", "Ga", "Ga", "Ga", "Ga", "P", "Ga", "P", "Ga", "P", "P", "P", "Ga", "Ga", "P", "P", "W", "W", "W", "W", "W", "W", "W", "W", "W", "W", "W", "W", "W", "W", "W", "W", "W", "W", "W", "W", "W", "W", "W", "W", "W", "W", "W", "W", "W", "W", "W", "W", "W", "W", "W", "W"], "cartesian_positions_angstrom": [[-6.138, 6.378, -15.218], [-1.646, 7.278, -15.216], [-3.572, 4.554, -15.213], [-4.211, 9.095, -15.223], [-1.01, 2.724, -15.207], [0.931, 5.478, -15.207], [-1.985, 9.566, -13.713], [-1.302, 5.012, -13.722], [1.255, 3.208, -13.706], [0.578, 7.72, -13.608], [3.18, 5.933, -13.613], [-3.889, 6.834, -13.585], [-3.631, 4.539, -12.155], [-6.122, 6.421, -12.052], [-4.192, 9.19, -12.147], [-0.991, 2.701, -12.092], [-1.687, 7.24, -12.067], [0.919, 5.476, -12.052], [-1.95, 9.488, -11.169], [-1.444, 4.926, -11.244], [1.35, 3.206, -11.159], [2.141, 6.846, -10.053], [-3.825, 10.717, -9.674], [-5.73, 6.569, -9.496], [-1.878, 6.988, -9.502], [-3.69, 5.433, -9.542], [0.039, 5.699, -9.386], [-1.911, 2.656, -7.829], [-5.788, 8.114, -7.72], [-1.908, 8.31, -7.622], [0.029, 4.052, -7.719], [-3.905, 9.506, -7.663], [-3.766, 4.07, -7.641], [-3.81, 5.464, -5.759], [-1.902, 6.836, -5.776], [-7.722, 5.452, -5.773], [-5.776, 6.784, -5.773], [-0.0, 5.436, -5.782], [-1.922, 1.358, -5.822], [-1.927, 8.175, -3.854], [-3.854, 4.088, -3.854], [-5.781, 8.175, -3.854], [-3.854, 9.538, -3.854], [-1.927, 2.725, -3.854], [0.0, 4.088, -3.854], [-3.854, 5.45, -1.927], [-1.927, 6.812, -1.927], [-7.708, 5.45, -1.927], [-5.781, 6.812, -1.927], [0.0, 5.45, -1.927], [-1.927, 1.362, -1.927], [-1.927, 8.175, 0.0], [-3.854, 4.088, 0.0], [-5.781, 8.175, 0.0], [-3.854, 9.538, 0.0], [-1.927, 2.725, 0.0], [0.0, 4.088, 0.0], [-3.854, 5.45, 1.927], [-1.927, 6.812, 1.927], [-7.708, 5.45, 1.927], [-5.781, 6.812, 1.927], [0.0, 5.45, 1.927], [-1.927, 1.362, 1.927], [-1.927, 8.175, 3.854], [-3.854, 4.088, 3.854], [-5.781, 8.175, 3.854], [-3.854, 9.538, 3.854], [-1.927, 2.725, 3.854], [0.0, 4.088, 3.854], [-3.853, 5.457, 5.754], [-1.932, 6.82, 5.779], [-7.69, 5.463, 5.796], [-5.764, 6.835, 5.78], [-0.031, 5.429, 5.79], [-1.948, 1.329, 5.784], [-3.846, 4.092, 7.662], [-0.06, 4.001, 7.678], [-3.814, 9.599, 7.764], [-5.752, 8.256, 7.663], [-1.926, 8.206, 7.685], [-1.986, 2.646, 7.734], [-3.92, 5.517, 9.521], [-1.891, 6.769, 9.568], [-0.084, 5.209, 9.676], [-5.737, 6.996, 9.599], [-3.771, 11.026, 9.685], [1.826, 6.637, 9.628], [-4.126, 4.228, 11.453], [-1.61, 7.861, 11.472], [-5.318, 7.743, 11.838], [1.572, 7.089, 11.899], [-0.34, 4.365, 11.999], [-3.568, 10.605, 12.079], [1.901, 4.661, 13.274], [0.031, 2.033, 13.288], [-3.193, 8.394, 13.264], [-5.196, 5.498, 13.292], [-2.534, 3.851, 13.289], [-0.651, 6.519, 13.323], [-5.464, 7.87, 14.776], [1.604, 6.994, 14.773], [-2.894, 6.063, 14.775], [-0.98, 8.794, 14.808], [-3.56, 10.618, 14.806], [-0.306, 4.257, 14.815], [1.922, 4.706, 16.367], [-0.011, 1.983, 16.369], [-3.222, 8.338, 16.366], [-2.581, 3.802, 16.37], [-5.146, 5.616, 16.368], [-0.646, 6.532, 16.379], [-5.472, 7.89, 17.912], [-2.901, 6.075, 17.913], [-0.328, 4.263, 17.915], [-3.54, 10.615, 17.906], [-0.973, 8.798, 17.93], [1.601, 6.979, 17.912], [-0.006, 1.989, 19.487], [-5.146, 5.618, 19.479], [-2.583, 3.8, 19.483], [1.916, 4.709, 19.487], [-3.218, 8.347, 19.48], [-0.653, 6.53, 19.486], [1.594, 6.979, 21.035], [-3.544, 10.623, 21.035], [-0.975, 8.802, 21.064], [-0.33, 4.257, 21.05], [-5.468, 7.891, 21.052], [-2.899, 6.073, 21.033]]}}], "notes_on_the_results": {"notes": ["in cell 2 the two interfaces together are rich in the semiconductor's anions, as the search could choose among a face's endings and add atoms; a real contact with fewer to draw on could have another barrier", "the search could add or remove atoms at the chemical potentials given, as if from a reservoir, and the interface energy includes what that gained; had the two crystals been their only source, with pure elements left over, the same cells would give 1.89 J/m², or less if those elements reacted in turn"]}, "run_times": ["structure search with the learned potential PET-MAD, 4 runs (96 to 146 atoms): 440 to 709 s each on 16 vCPUs (AMD EPYC).", "r²SCAN relaxation in our DFT code, 2 runs (96 to 129 atoms): 113 to 119 s each on 16 vCPUs (AMD EPYC, Intel Xeon).", "r²SCAN single point in our DFT code (96 atoms): 363 s on 16 vCPUs (AMD EPYC).", "r²SCAN single point in our DFT code (129 atoms): 201 s on 16 vCPUs (AMD EPYC)."]}